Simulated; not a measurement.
{"formula": "Y4MgCu3", "space_group": "Pmmm", "property": "optical response and colour of a metal", "method": {"name": "r²SCAN", "program": "dft", "known_error": "In our tests on 21 metals, its reflectance near 633 nm missed the measured one by 4 percentage points in the median, but by 19 to 28 in copper, TiN and AuAl₂, and in an earlier test by 38 in VN."}, "notes": ["The spectrum is that of independent particles, without local fields or spin–orbit coupling. The free electrons' damping isn't calculated, but taken as 0.1 eV. The transitions between bands are smeared by 0.1 eV, and their lifetimes, which would smooth peaks and dips, are left out.", "A reflectance is a flat surface's at normal incidence, and the colour is that of its mirror reflection in daylight. They and ε are means over polarisations. The film is free-standing and has that mean ε, and the sunlight is AM1.5G. The sphere is far smaller than the wavelength, and a value for a range is a mean over photon energy.", "r²SCAN puts the filled d bands of Cu too high, so any transitions from them begin too low, in a true metal by some tenths of an eV.", "The lowest plasmon is taken as the first energy at which ε₁ rises through zero with an ε₂ under 2, or under 5 if that zero is sharp. The strongest peak of energy loss can lie far higher. Over 8 eV ε₁ often grazes zero, so the plasmon can be many eV wide, and another zero could have counted. Its energy hasn't been tested against measurement."], "structure": {"cell": {"a": 3.55, "b": 5.034, "c": 9.958}, "sites": [["Y", "1a", 0, 0, 0], ["Y", "1c", 0, 0, 0.5], ["Y", "2r", 0, 0.5, 0.2665], ["Mg", "1f", 0.5, 0.5, 0], ["Cu", "1h", 0.5, 0.5, 0.5], ["Cu", "2s", 0.5, 0, 0.2399]], "relaxed_in": "r²SCAN", "starting_structure": "a calculated one from the Alexandria database"}, "values": {"unscreened_plasma_energy_of_free_electrons_eV": 3.64, "least_unscreened_plasma_energy_over_polarisations_eV": 3.29, "polarisation_of_plasmon_and_onset": "along a", "lowest_plasmon_eV": 11.81, "interband_onset_eV": null, "reflectance_percent": {"450 nm": 41, "550 nm": 45, "633 nm": 47, "650 nm": 48}, "permittivity_at_633_nm": {"ε1": -1.9, "ε2": 11}, "interband_ε2": {"0.5 eV": 73, "0.75 eV": 48, "1 eV": 34, "1.25 eV": 17, "1.5 eV": 11, "2 eV": 10, "3 eV": 8.2, "5 eV": 6.6}, "plasmonic_quality_−ε1/ε2_at_633_nm": 0.18, "colour_CIELAB": {"L*": 73, "a*": -1, "b*": 4, "C*": 4}, "sunlight_absorbed_by_an_opaque_piece_percent": 42, "daylight_through_a_10_nm_film_percent": 39, "width_of_hyperbolic_range_eV": 0.0, "absorption_of_a_small_sphere_in_water_um2_per_um3": {"400 to 700 nm": 25, "700 to 1350 nm": 8.1}, "mean_interband_ε2_from_800_to_2500_nm": 34}, "ground_state": {"method": "r²SCAN", "program": "dft", "energy_above_hull_meV_per_atom": 60, "magnetic_order": "none"}, "notes_on_the_results": {"notes": ["The free electrons' plasma energy is 3.64 eV (4.1 along a, 3.4 along b and 3.3 along c). The plasmon is given for light polarised along a, where the crystal conducts best. That polarisation's ε₁ first rises through zero at 2.18 eV, but with an ε₂ of 9.8 that is too damped to count as a plasmon. The lowest zero that is sharp, or has little loss, is the plasmon at 11.81 eV.", "Up to 8 eV, the mean ε₂ of the transitions between bands has a local peak of 9.9 at 3.7 eV. For light polarised along a, the ε₂ of the transitions between bands is already over 1 at 0.3 eV, the lowest energy that is looked at, so no onset is given. A clear window, in which it stays under 1 just above the plasmon, is looked for only where the plasmon lies under 5 eV.", "At 633 nm, depending on the polarisation, it reflects 46% along a, 48% along b and 48% along c, a contrast of 3 points by the unrounded values.", "The absorption of a small sphere of it in water has no strong, clear peak between 0.5 and 5 eV, but rises to 75 μm² per μm³ by 5 eV. The sphere's plasmon needs ε₁ near −3.5 and a small ε₂.", "From 2.76 eV to 3.05 eV, ε₁ is negative for one polarisation and positive for another, and that is the widest of several such stretches. But to count as hyperbolic it has to be larger in size than ε₂ in both, and no such range is 0.05 eV wide. Within that stretch it comes nearest at 2.86 eV, where ε is 0.49 + 8.6i along a, −0.37 + 7.8i along b and −0.45 + 8.4i along c."]}, "run_times": {"this_property": ["r²SCAN single point with independent-particle optics (8 atoms, 324 k-points, 162-point k-mesh for the optics, 129 bands, k·p interpolation between the k-points): 85 s on 4 vCPUs (AMD EPYC)."]}}